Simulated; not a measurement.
{"formula": "Li2SnSe3", "space_group": "Cc", "property": "surface energy and band edges", "of": {"face": "(1 1 -1)", "terminations": ["2 Se, with 2 Li at 0.48 Å beneath it as cut", "Sn, with Li at 0.13 Å beneath it as cut"]}, "method": {"name": "r²SCAN+rVV10 on a slab, with HSE06 for the band edges that are marked so", "program": "dft", "known_error": "In our tests on ten faces, ionisation energies were on average 0.4 eV off in HSE06 and 0.8 in r²SCAN, and up to 1.1 and 1.7 too low (MgO), and seven faces' affinities 0.3 and 0.4 eV off on average, and up to 0.9 and 1.2; the surface energy is untested."}, "notes": ["The band edges are the crystal's own, and leave out the face's states in the gap, which either side may hold.", "The cut breaks 7.0 Li–Se (2.50 to 2.67 Å) and 3.5 Sn–Se (2.48 to 2.62 Å) bonds per nm², for the two new faces together.", "The slab's two sides differ, so its energy and stress are their means, and any pair of numbers is in the order of the terminations.", "The slab is bare and stoichiometric. A learned potential (PET-OMat) chose its cut and starting positions, from which r²SCAN+rVV10 relaxed it, with its middle held. A reconstruction may have been missed.", "The values leave out spin–orbit coupling.", "The remaining notes are on the crystal's structure and ground state.", "The gap in r²SCAN+rVV10 is typically 20 to 30% too narrow, by our tests."], "caution": "Some of these results are doubtful; see the notes after them.", "values": {"mean_surface_energy_J_per_m2": 0.49, "ionisation_energy_eV": [6.01, 6.06], "electron_affinity_eV": [4.33, 4.37], "ionisation_energy_hse06_eV": [6.36, 6.36], "electron_affinity_hse06_eV": [4.15, 4.15], "filled_surface_states_above_valence_top_eV": 0.39, "mean_tensile_surface_stress_averaged_over_directions_N_per_m": 0.4, "outer_atoms_move_out_from_slab_middle_A": [{"Se": 0.11}, {"Sn": -0.21}]}, "structure": {"cell": {"a": 12.522, "b": 7.21, "c": 7.826, "beta": 120.98}, "sites": [["Li", "4a", 0, 0.0658, 0], ["Li", "4a", 0.1739, 0.4123, 0.5264], ["Sn", "4a", 0.3172, 0.0852, -0.0068], ["Se", "4a", 0.1235, 0.0972, 0.3746], ["Se", "4a", 0.2921, 0.4174, 0.897], ["Se", "4a", 0.4575, 0.0797, 0.3828]], "relaxed_in": "r²SCAN+rVV10", "starting_structure": "a measured one from the Crystallography Open Database", "slab": {"atoms": 36, "thickness_A": 15.8, "surface_cell": {"a": 7.22, "b": 7.94, "gamma": 89.0}}}, "ground_state": {"method": "r²SCAN+rVV10", "program": "dft", "energy_above_hull_meV_per_atom": 0, "magnetic_order": "none"}, "notes_on_the_results": {"notes": ["Relaxing forms new Se–Se bonds of 2.36 Å.", "It moves Li atoms by up to 1.4 Å, so the values are of a face that has rearranged, and may no longer end as it was cut.", "Another cut of this face gives 0.53 J/m², as the mean of its two sides."]}, "run_times": {"this_property": ["The learned potential PET-OMat, first guess at the structure, which DFT may not use (12 atoms): 10 s on 4 vCPUs (Intel Xeon).", "The learned potential PET-OMat, screening and relaxations of candidate slabs, 6 runs (at most 128 atoms): from 67 s (1 face) to 5.7 min (14 faces) on 16 vCPUs (AMD EPYC), summing to 12 min.", "r²SCAN+rVV10 single point, 37 runs: from 9 s (24 atoms, 24 k-points) to 4.2 min (72 atoms, 35 k-points, cell with vacuum) on 16 vCPUs, summing to 45 min.", "r²SCAN+rVV10 single point, 9 runs: from 17 s (12 atoms, 45 k-points) to 45 s (24 atoms, 30 k-points) on 4 vCPUs, summing to 3.5 min.", "r²SCAN+rVV10 relaxation in a fixed cell, 4 runs (9 k-points, cell with vacuum): from 26 s (24 atoms, 6 steps) to 61 s (36 atoms, 10 steps) on 16 vCPUs (AMD EPYC), summing to 2.5 min.", "r²SCAN+rVV10 single point with band energies, 2 runs (36 atoms, 9 k-points, bands at 20 k-points, cell with vacuum): 42 to 43 s each on 16 vCPUs (AMD EPYC).", "r²SCAN+rVV10 single point with band energies, 2 runs (12 atoms, bands at 1 k-point): 13 s (3×3×3 k-mesh) and 15 s (36 k-points) on 4 vCPUs (AMD EPYC).", "HSE06 single point, 3 runs: from 23 s (12 atoms, 36 k-points) to 36 s (24 atoms, 4 k-points, cell with vacuum) on 16 vCPUs (AMD EPYC), summing to 89 s.", "Together these used 17 vCPU-hours.", "These runs were for 13 cuts of its faces together."]}}